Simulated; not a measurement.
{"formula": "C6H8CoO4", "space_group": "C2/c", "property": "vacancy", "of": {"defect": "H vacancy", "site": ["H", "8f", 0.2287, 0.2047, 0.2817], "charge": 0}, "method": {"name": "r²SCAN+rVV10 supercell, relaxed in a fixed cell", "program": "dft", "known_error": "In 25 pure metals the vacancy's energy was 0.3 eV from the measured one on average and up to 1.1 eV off, and five vacancies other than O's in compounds with a gap were 0.2 to 1.1 eV too low; no alloy or metallic compound was checked, and of magnetic compounds only two oxides, whose O vacancies were 0.3 and 0.9 eV too high."}, "notes": ["It is in a ferromagnetic supercell of 114 atoms that repeats every 10.9 Å.", "In the compound the chemical potential of H is at most its element's, and wherever it is lower, the vacancy costs less by as much.", "Only the neutral defect was calculated, though in a crystal with a gap a charged one may cost less.", "An element's sites are numbered in the order in which the structure lists them.", "The remaining notes are on the crystal's structure and ground state.", "Without a U, the gap in r²SCAN+rVV10 of a compound with moments on an open d shell can be several times too narrow.", "r²SCAN+rVV10 can choose the wrong magnetic order, or give one to a crystal that really has none."], "caution": "The crystal's structure or ground state is in some doubt; see the notes after the results.", "values": {"formation_energy_with_its_atom_put_in_its_element_eV": 2.1, "the_same_with_no_atom_moved_eV": 2.34, "element_as": "H₂ molecules", "change_of_net_moment_muB": -1.0}, "structure": {"cell": {"a": 13.325, "b": 11.47, "c": 4.673, "beta": 109.17}, "sites": [["Co", "4e", 0, 0.0685, 0.25], ["H", "8f", 0.0775, 0.3452, 0.1387], ["H", "8f", 0.1156, 0.395, 0.8295], ["H", "8f", 0.1992, 0.4202, 0.2073], ["H", "8f", 0.2287, 0.2047, 0.2817], ["C", "8f", 0.1258, 0.1562, 0.8491], ["C", "8f", 0.1447, 0.3578, 0.0572], ["C", "8f", 0.2018, 0.2422, 0.0545], ["O", "8f", 0.099, 0.0672, 0.9729], ["O", "8f", 0.0936, 0.1755, 0.5695]], "relaxed_in": "r²SCAN+rVV10", "starting_structure": "a measured one from the Crystallography Open Database"}, "ground_state": {"method": "r²SCAN+rVV10", "program": "dft", "energy_above_hull_meV_per_atom": 110, "magnetic_order": "ferromagnetic", "kind_of_order_is_decided_in_this_method": false}, "notes_on_the_results": {"notes": ["Of the sites that DFT relaxed, the cheapest is H4.", "Relaxing moves the nearest atom, C, by 0.20 Å outwards. The only distance that shortens by 0.4 Å or more, to under 3.6 Å, is H–H, from 3.36 to 2.94 Å.", "The crystal's gap in r²SCAN+rVV10 is 1.39 eV, and the vacancy leaves no level deep in it, and no free electrons or holes.", "A learned potential (PET-OMat) gave DFT its first guesses, and found no other low minimum by pushing the atoms around this vacancy. From the undistorted crystal, DFT reached the same energy. Also relaxed: H3, 0.11 eV higher (its largest move is H's 0.56 Å); H1, 0.11 eV higher (its largest move is H's 1.44 Å). H2 doesn't count, since on relaxing a neighbour moves into the vacancy.", "The remaining notes are on the crystal's structure and ground state.", "The magnetic order is undecided, since the lowest states are too close to rank with confidence."]}, "run_times": {"this_property": ["The learned potential PET-OMat, relaxations of a supercell with a vacancy (113 atoms, 4 defect positions): 4.3 min on 16 vCPUs (Intel Xeon).", "r²SCAN+rVV10 relaxation in a fixed cell, 10 runs (9 k-points, spin-polarised): from 68 s (113 atoms, 5 steps) to 2.1 min (113 atoms, 12 steps) on 16 vCPUs, summing to 14 min.", "r²SCAN+rVV10 single point, 9 runs (spin-polarised): from 10 s (38 atoms, 27 k-points) to 88 s (113 atoms, 16 k-points) on 16 vCPUs, summing to 7.7 min.", "Together these used 7.0 vCPU-hours.", "Its runs, timed or not, include those on the perfect crystal, but not any shared ones behind its element's energy."]}}